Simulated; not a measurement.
{"formula": "EuI2", "space_group": "P2_1/c", "property": "lattice thermal conductivity", "of": {"temperature_K": 300}, "method": {"name": "the phonons' Boltzmann equation with three-phonon, four-phonon and isotope scattering but none by spins, and wave-like tunnelling between branches, on forces from r²SCAN+rVV10", "program": "The DFT code, phono3py 4.13 and FourPhonon 1.3, with our own scripts for the force constants", "known_error": "In our test of r²SCAN near 300 K on 44 crystals that are bonded in three dimensions, it lay typically 13% above single crystals' measured values and 50% above polycrystals', and one in ten was off by a factor of 2. None of those was a metal or a magnet, or held hydrogen."}, "notes": ["The conductivity is a mean over directions, for the perfect lattice as it is at 0 K, whether or not that survives to this temperature.", "The force constants were fitted to the forces in 118 randomly displaced supercells, with Born charges found by perturbation theory with PBEsol+U, on the crystal as relaxed in that, with a U of 8.8 eV on Eu.", "The forces are those of the ferromagnetic state that was calculated, at 0 K. Heat that the spins carry is left out, and so is their scattering of phonons. That scattering would lower the lattice's part, above all where the spins are disordered. In our test at 300 K, MnF₂, MnO and MnTe, and NiO and Fe₂O₃ with a U, came out at 0.7 to 1.4 times their measured conductivities, but Cr₂O₃ at 3.4 times.", "The strongest bonds set the cubic forces' share, which says little of a loosely held atom.", "The carriers' medians are weighted by the heat that each mode carries, and that of the free path needn't be the product of the other two. These medians follow whichever modes still carry the heat, so more scattering can raise them.", "Branches are counted from the lowest at each wavevector.", "The phonons' mesh has 729 wavevectors, and a listed mode's share of the heat is that of all its equivalent wavevectors together. The modes nearest Γ also stand for the longer waves that the mesh misses, so their shares, and those of the lowest frequencies, depend on the mesh.", "Tunnelling between branches is in the conductivity, and is left out of the shares of the heat and of the medians.", "An element's sites are numbered in the order in which the structure lists them.", "The heat capacity and the diffusivity too are the vibrations' alone.", "Wavevectors q are in the reciprocal axes of the conventional cell.", "The values leave out spin–orbit coupling.", "The remaining notes are on the crystal's structure and ground state.", "r²SCAN can make the volume of a compound of divalent Eu 5% too small.", "r²SCAN puts europium's filled 4f states too high, so the real gap may be much wider than r²SCAN's.", "With spin–orbit coupling a gap in r²SCAN+rVV10 is usually too narrow, so it needn't be nearer the real one than the gap without.", "r²SCAN+rVV10 can choose the wrong magnetic order, or give one to a crystal that really has none."], "values": {"conductivity_W_per_m_K": 0.68, "conductivity_by_axis_W_per_m_K": {"a": 0.56, "b": 0.84, "c": 0.63}, "principal_conductivities_W_per_m_K": [0.53, 0.67, 0.84], "isotopically_pure_conductivity_W_per_m_K": 0.68, "conductivity_in_100_nm_grains_W_per_m_K": 0.57, "conductivity_by_axis_within_one_100_nm_grain_W_per_m_K": {"a": 0.46, "b": 0.71, "c": 0.52}, "frequency_below_which_heat_is_carried_in_100_nm_grains_cm-1": {"50%": 26, "90%": 82}, "percent_of_heat_by_the_lowest_three_branches_in_100_nm_grains": 62, "lattice_thermal_diffusivity_mm2_per_s": 0.66, "isochoric_heat_capacity_MJ_per_m3_K": 1.03, "heat_carriers": {"median_free_path_nm": 13, "median_speed_km_per_s": 1.2, "median_lifetime_ps": 9.5, "percent_of_heat_capacity_that_carries_half_the_heat": 1.3}, "frequency_below_which_heat_is_carried_cm-1": {"50%": 22, "90%": 77}, "percent_of_heat_by_frequency_cm-1": {"0 to 10": 13, "10 to 20": 33, "20 to 30": 21, "30 to 40": 7, "40 to 50": 7, "50 to 60": 4, "60 to 70": 3, "70 to 80": 3, "80 to 90": 3, "90 to 100": 2, "over 100": 3}, "percent_of_heat_by_branch": {"1": 27, "2": 21, "3": 21, "4": 2, "5": 1, "6": 1, "7 to 36": 26}, "modes_that_carry_the_most_heat": [{"branch": 3, "at": "q = (0, 1/9, 0)", "equivalent_wavevectors": 2, "frequency_cm-1": 13, "speed_km_per_s": 2.9, "lifetime_ps": 43, "percent_of_heat": 2.6}, {"branch": 3, "at": "q = (1/9, 0, 0)", "equivalent_wavevectors": 2, "frequency_cm-1": 11, "speed_km_per_s": 2.2, "lifetime_ps": 56, "percent_of_heat": 2.4}, {"branch": 1, "at": "q = (0, 0, 1/9)", "equivalent_wavevectors": 2, "frequency_cm-1": 6, "speed_km_per_s": 1.4, "lifetime_ps": 120, "percent_of_heat": 1.9}, {"branch": 3, "at": "q = (0, 0, 1/9)", "equivalent_wavevectors": 2, "frequency_cm-1": 11, "speed_km_per_s": 2.3, "lifetime_ps": 41, "percent_of_heat": 1.7}, {"branch": 3, "at": "q = (0, 1/9, 1/9)", "equivalent_wavevectors": 4, "frequency_cm-1": 17, "speed_km_per_s": 2.5, "lifetime_ps": 19, "percent_of_heat": 1.6}, {"branch": 3, "at": "q = (1/9, 1/9, 0)", "equivalent_wavevectors": 4, "frequency_cm-1": 18, "speed_km_per_s": 2.6, "lifetime_ps": 17, "percent_of_heat": 1.6}, {"branch": 1, "at": "q = (0, 1/9, 1/9)", "equivalent_wavevectors": 4, "frequency_cm-1": 9, "speed_km_per_s": 1.5, "lifetime_ps": 45, "percent_of_heat": 1.3}, {"branch": 2, "at": "q = (0, 1/9, 1/9)", "equivalent_wavevectors": 4, "frequency_cm-1": 10, "speed_km_per_s": 1.5, "lifetime_ps": 40, "percent_of_heat": 1.3}], "heat_capacity_weighted_anharmonic_linewidth_percent_of_frequency": 3.6, "cubic_forces_at_classical_thermal_displacements_percent_of_harmonic": 24, "four_phonon_percent_of_heat_carrying_phonons_scattering": 9, "tunnelling_percent_of_conductivity": 19}, "structure": {"cell": {"a": 7.501, "b": 8.219, "c": 7.823, "beta": 97.83}, "sites": [["Eu", "4e", 0.2106, 0.055, 0.3079], ["I", "4e", 0.0816, 0.7266, 0.5033], ["I", "4e", 0.4008, 0.1072, 0.7172]], "relaxed_in": "r²SCAN+rVV10", "starting_structure": "a measured one from the Crystallography Open Database"}, "ground_state": {"method": "r²SCAN+rVV10", "program": "dft", "energy_above_hull_meV_per_atom": 0, "magnetic_order": "ferromagnetic"}, "notes_on_the_results": {"notes": ["The direction of the lowest principal value lies 26° from a.", "The conductivity would be 9% higher without four-phonon scattering, and unchanged in the relaxation-time approximation.", "Our own correction for the longest sound waves, which phono3py's mesh samples poorly, gives 9% of the conductivity.", "The grains' walls are taken to scatter every phonon. The conductivity in grains includes 0.13 W/(m K) of tunnelling, which was calculated again with the walls' scattering added to the modes' widths. The values by axis within one grain include tunnelling.", "Tunnelling isn't calculated again for the mean values without four-phonon scattering and with one isotope of each element, but is held at 0.13 W/(m K).", "By the fitted force constants, the lowest optical mode at Γ is 35 cm⁻¹, with 93% of its kinetic energy on I (89% on I2); and the lowest mode of the waves that double the cell, at q = (1/2, 0, 0), is 22 cm⁻¹, moving the atoms mostly along c, with 56% of its kinetic energy on I (42% on I1 and 14% on I2) and 44% on Eu. Under 40 cm⁻¹ the fit can be off by tens of cm⁻¹, and can hide a weak instability. A mode can be low because its atoms are heavy, so these shares needn't show which atom is held most loosely.", "A separate calculation of its harmonic spectrum, by frozen waves, found no imaginary mode at its own wavevectors."]}, "run_times": {"this_property": ["Drawing of randomly displaced supercells: 1 s on 4 vCPUs (Intel Xeon).", "r²SCAN+rVV10 single point, 122 runs (spin-polarised): from 31 s (60 atoms, 2 k-points) to 3.4 min (60 atoms, 9 k-points) on 16 vCPUs, summing to 2.5 h.", "PBEsol+U single point (12 atoms, 3×3×3 k-mesh, spin-polarised): 28 s on 4 vCPUs (Intel Xeon).", "PBEsol+U relaxation, 2 runs (12 atoms, spin-polarised): 16 s (3×3×3 k-mesh, 6 steps) and 23 s (90 k-points, 2 steps) on 16 vCPUs (Intel Xeon).", "PBEsol+U single point with band energies, 3 runs (12 atoms, 90 k-points, spin-polarised): from 26 s (bands at 38 k-points) to 65 s (bands at 71 k-points) on 16 vCPUs (Intel Xeon), summing to 2.0 min.", "PBEsol+U DFPT permittivity and Born charges with their ground state (12 atoms, 3×3×3 k-mesh, further k-points of its own for the field's response, spin-polarised): 3.1 min on 16 vCPUs (Intel Xeon).", "phono3py and FourPhonon, phonon Boltzmann transport with three-phonon scattering and randomly sampled four-phonon processes, after a fit of force constants to given forces (12 atoms, 729 three-phonon q-points): 6.6 min on 16 vCPUs (AMD EPYC).", "Together these used 43 vCPU-hours."]}}